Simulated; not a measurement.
{"series": "Scattering at Ru(10-10), ending in Ru that lies 0.78 Å above the next layer, with half of a further layer on random sites", "what_changes": "what then covers it", "about": "These values are gathered from the members' own records, and the series may have further members that aren't given here. A pair of members is compared in the methods that have both. The methods disagree on it if two put it in opposite orders, each by more than any stated margin, and it's otherwise too close to tell if one is within that margin. Signs are counted likewise. A percentage is null where the mean size is within the margin. Agreement between methods doesn't show that they're right.", "quantities": [{"quantity": "drift_lost", "methods_and_checks": ["Plane-wave PAW DFT in the DFT code gave the probabilities with which the face reflects each Bloch state at the Fermi level of a half-infinite crystal into each other one. Boltzmann's equation then gave what that costs a current along the face, with the crystal's own band velocities and one mean free path for all states. Nothing is fitted. Structures were relaxed in r²SCAN (with rVV10 under a sheet), in cells about 1 nm wide, but for steps and ordered layers. A learned potential first relaxed any defects and roughness, and annealed or melted any cover that was laid at random, which may have ordered. All methods share those structures. Faces and their endings were chosen by their geometry, and not by their energies. drift_lost is 0 for a face that keeps every electron's velocity along it, and 1 for a diffuse one, and it passes 1 where electrons are turned back. One minus it is the specularity that gives a thick film the same resistivity under Fuchs' boundary condition on this crystal's own Fermi surface. That isn't the one that the free-electron formula would fit, nor the share that keeps its wavevector. The added resistivity times the thickness is for one such face on a film that is much thicker than the mean free path, and doesn't depend on that path. Both are means over the current's directions in the face, unless one is named. A point defect's cross-section is the rise in drift_lost over the flat bare face's, times the area for each defect. The atoms are frozen. Left out are roughness on scales beyond the cell, any conduction by surface states or by a covering layer itself, collisions while an electron lingers at the face, and a thin film's own quantised bands. This method missed its lab check. The main method differed from 14 measured rises in resistivity of thin single-crystal films, of 6 elemental metals, by a factor of 1.8 on average (all too low), with a guessed roughness or cover and the other face diffuse. In the one magnet it was over fourfold too low. It differed from 12 measured effects of covering or roughening a face by a factor of 2.0 on average, and on differences between one metal's covers did hardly better than predicting none. Nearly all of those measurements are from one laboratory. No compound has a firm check. Earlier calculations of scattering at faces missed too. For adsorbates in eight small cells, a cutoff of 570 eV, a thicker slab and a denser self-consistent mesh each moved drift_lost by at most 1.5%, four times the summed k-points by at most 3% (but one bare face's by 7%), and a deeper and finer relaxation by at most 6%. Cells 1.5 times as wide moved it by at most 3% for four rough faces and by +13% for an oxidised one, and raised four lone adsorbates' cross-sections by 0 to 23%. A smearing of 0.2 eV can itself change a face's reflections. Quantum wave packets, in tight-binding models fitted to DFT, were run on wide unrelaxed films 4 to 10 nm thick, with a lifetime of 15 fs. Their rise over the bulk's resistivity was the following multiple of this model's for the same finite film: 1.07 to 1.4 for rough Cu(111) and Cu(100), 1.4 to 1.6 for rough Rh(111), 1.6 to 2.4 for rough Mo(100), 0.8 to 0.9 for flat Cu(111), 1.2 to 1.3 for flat Rh(111), and 1.6 to 1.9 for flat Mo(100). On flat Cu(100) they gave a rise of 2 to 4%, where this model gives under 0.5%."], "members": [{"member": "nothing", "note": "A whole layer of the conductor is 2.34 Å thick. Its two samples' drift_lost differs by 0.06.", "r²SCAN": 0.833, "PBEsol": 0.831, "LAK": 0.829}, {"member": "a thin quenched layer of RuO2", "note": "A whole layer of the conductor is 2.34 Å thick.", "r²SCAN": 0.825, "PBEsol": 0.821, "LAK": 0.828}, {"member": "about 8 O atoms on each nm², laid at random and annealed", "note": "A whole layer of the conductor is 2.34 Å thick.", "r²SCAN": 0.83, "PBEsol": 0.829, "LAK": 0.831}], "agreement": {"margin": 0.02, "all methods": {"on_each_member's_sign": {"agree": 3, "disagree": 0}, "on_each_pair's_order": {"agree": 0, "disagree": 0, "too_close_to_tell": 3}}, "PBEsol against r²SCAN": {"on_each_member's_sign": {"agree": 3, "disagree": 0}, "on_each_pair's_order": {"agree": 0, "disagree": 0, "too_close_to_tell": 3}, "mean_difference": -0.00233, "mean_absolute_difference_as_percent_of_the_mean_size": 0.3, "mean_absolute_difference_in_changes_between_members_as_percent_of_their_mean_size": null}, "LAK against r²SCAN": {"on_each_member's_sign": {"agree": 3, "disagree": 0}, "on_each_pair's_order": {"agree": 0, "disagree": 0, "too_close_to_tell": 3}, "mean_difference": 0.0, "mean_absolute_difference_as_percent_of_the_mean_size": 0.3, "mean_absolute_difference_in_changes_between_members_as_percent_of_their_mean_size": null}}}]}